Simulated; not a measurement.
{"formula": "C18H20MnN4O8", "space_group": "P-1", "property": "magnetic ordering temperature, exchange couplings and magnons", "method": {"name": "r²SCAN+rVV10 fit to collinear orders' energies, with a classical Monte Carlo", "program": "The DFT code and UppASD 6.0.2", "known_error": "On insulators in our tests, it came within a quarter of the measured ordering temperature for 8 of 17, and was mostly too high."}, "notes": ["These values belong to the calculated collinear order, which may well not be the real one, and another order would have others.", "The couplings are from the energies of collinear orders, with the relaxed crystal held. 12 runs were made, in cells of up to 102 atoms. The k-meshes have 24 to 27 points.", "The Curie–Weiss temperature is much rougher than an ordering temperature, and can have the wrong sign where couplings compete.", "With the same couplings, quantum spins S would have mean-field and Curie–Weiss temperatures (S + 1)/S times as large as these classical ones.", "For Cr, Mn, Fe and Ni, r²SCAN's couplings are about 1.2 to 2.2 times too strong (judging by Alaei et al., arXiv:2504.15764). Classical spins order too low, which partly hides that in the temperature.", "The remaining notes are on the crystal's structure and ground state.", "Without a U, the gap in r²SCAN+rVV10 of a compound with moments on an open d shell can be several times too narrow.", "r²SCAN+rVV10 can choose the wrong magnetic order, or give one to a crystal that really has none."], "caution": "Some of these results are doubtful; see the notes after them.", "values": {"curie_temperature_K": null}, "structure": {"cell": {"a": 5.222, "b": 9.667, "c": 10.227, "alpha": 68.86, "beta": 75.5, "gamma": 80.28}, "sites": [["N", "2i", 0.2558, 0.7899, 0.0501], ["N", "2i", 0.2693, 0.688, 0.6907], ["H", "2i", 0.0507, 0.2663, 0.1595], ["H", "2i", 0.0948, 0.4008, 0.2322], ["H", "2i", 0.1928, 0.4109, 0.913], ["H", "2i", 0.1662, 0.5816, 0.5708], ["H", "2i", 0.2492, 0.0282, 0.1772], ["H", "2i", 0.2422, 0.0899, 0.4009], ["H", "2i", 0.2808, 0.5464, 0.9695], ["H", "2i", 0.439, 0.1237, 0.0326], ["H", "2i", 0.3859, 0.797, 0.8039], ["H", "2i", 0.5141, 0.6932, 0.3554], ["Mn", "1a", 0, 0, 0], ["C", "2i", 0.0423, 0.637, 0.8096], ["C", "2i", 0.1208, 0.5134, 0.9382], ["C", "2i", 0.1489, 0.1052, 0.67], ["C", "2i", 0.232, 0.6924, 0.1635], ["C", "2i", 0.3046, 0.6535, 0.5706], ["C", "2i", 0.3381, 0.19, 0.5385], ["C", "2i", 0.3682, 0.1631, 0.41], ["C", "2i", 0.4308, 0.7761, 0.7028], ["C", "2i", 0.499, 0.7146, 0.4538], ["O", "2i", 0.0541, 0.9326, 0.3469], ["O", "2i", 0.2242, 0.0757, 0.7864], ["O", "2i", 0.2073, 0.5936, 0.2771], ["O", "2i", 0.2569, 0.0953, 0.078]], "relaxed_in": "r²SCAN+rVV10", "starting_structure": "a measured one from the Crystallography Open Database"}, "ground_state": {"method": "r²SCAN+rVV10", "program": "dft", "energy_above_hull_meV_per_atom": 185, "magnetic_order": "ferromagnetic", "kind_of_order_is_decided_in_this_method": false}, "notes_on_the_results": {"notes": ["The fit is too poor for any of the figures below to be given as a value. Such a misfit comes from couplings of more than two spins, from orbitals that are filled differently in different orders, or from longer couplings than could be fitted.", "They are fitted to E = −Σ J e·e over pairs of unit vectors, so a positive J favours parallel spins. There are 3 couplings, out to 10.2 Å, which take in those of longer bonds. Of the couplings, 2 are too small to tell from none, and taken as none. The fit misses the energies by 0.03 meV per spin, where those energies span 0.20 meV per spin. The spins are Mn 5.0 μB, by the orders' net moments.", "The chief couplings in meV, each with the first atom's number of such neighbours: Mn–Mn −0.07 (2 at 5.22 Å).", "All of one atom's couplings add up to: Mn −0.15 meV.", "Cooled in UppASD, the model ends in a spiral or canted state, 0.15 meV per spin below this order. In that state the Mn–Mn pairs at 5.22 Å that are parallel in this order have a mean cosine of −1.00.", "In a classical Monte Carlo (UppASD) it is disordered even at a twenty-fifth of the 0.57 K of mean field, so no ordering temperature or magnons are given. Its couplings of over a twentieth of the strongest join the spins only into chains. The Curie–Weiss temperature is −0.57 K.", "The remaining notes are on the crystal's structure and ground state.", "Its volume ends 7% smaller than in the measured structure from which it began. The calculation leaves out thermal and zero-point expansion.", "The magnetic order is undecided, since the lowest states are too close to rank with confidence."]}, "run_times": {"this_property": ["r²SCAN+rVV10 single point, 12 runs (102 atoms, spin-polarised): from 30 s (24 k-points) to 51 s (3×3×3 k-mesh) on 16 vCPUs (AMD EPYC), summing to 7.7 min.", "UppASD, classical Heisenberg Monte Carlo temperature scan with the model's ground state (1 spin and 1 coupling per cell, supercells of some thousands of spins): 16 s on 16 vCPUs (AMD EPYC).", "Together these used 2.1 vCPU-hours."]}}